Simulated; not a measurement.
{"material": "Ca(001) on V-ended V₂AlC(0001) (211 MAX structure)", "family": "metal films on conducting carbides and nitrides", "design": {"metal": "Ca(001)", "substrate": "V2AlC(0001):V"}, "interface": "Ca(001) on V-ended V₂AlC(0001) (211 MAX structure)", "metal_structure": "fcc", "model": "A clean film on a clean face, at 0 K. It is strained to a common cell with at least six of its atoms to a layer, and never to a smaller one or a multiple of that, even where the two lattices match, so it usually meets the face at many different sites. The work of adhesion is the work to part them, or twice the metal's surface energy if that is less. The contact angle follows from it by the Young–Dupré equation.", "method": "r²SCAN+rVV10 with PAW at 450 eV, in the DFT code. The learned potential PET-MAD searched for the face's reconstruction and the film's placing, and DFT relaxed the lowest that it found, with the ceramic's lower half held and the film's outer layers rigid. There is no dipole correction. Each material's crystal and surface energy, and an insulator's band edges, were calculated once beforehand, and aren't among this design's timed runs.", "check_against_measurements": {"summary": "The work of adhesion was compared with published wetting, mostly read at second hand (Samsonov 1980, Xiao 1996, Nicholas 1998, Frage 2002, and others). Nearly all is of liquid drops, whose works were divided by 0.78, the median ratio of the liquids' measured tensions to the calculated surface energies. Only six pairs on these crystals were scored, too few for a verdict. Changes between Ag, Cu, Co and Ni on TiN were 0.89 J/m² off, against 1.68 for predicting none. The one change of substrate was 2.7 J/m² off, against a single doubtful angle for Co on ZrN, so the least change is supported only for a change of metal. On TiN and TiC, Ag, Cu, Co and Sn came out 0.5 to 1.2 J/m² too high. Pairs that reacted in the laboratory or were disputed were left out, though some are allowed here, such as Co on TiC. The angle was not scored, and the height is unchecked. Those six are all on the rock salt structure. Two that were found later, Cu on Mo₂C and Ag on Ti₂SnC, were missed by 0.1 and 0.2 J/m². The second was calculated to wet fully, so its value is just twice silver's surface energy. The other structures are unchecked, as are films of Sb, Bi and compounds.", "properties": {"work of adhesion": {"bar": "missed, with an error in a change of 1.30 J/m² where at most 0.45 was allowed, on 4 independent changes where 8 were needed", "least_change_taken_as_resolved": "1.5 J/m²"}}}, "known_limit": "The work to part is the strained film's, while the metal's surface energy is the unstrained one. The contact angle, the cap on the work of adhesion and any interface energy therefore mix the two, and may be biased where the strain changes the film's area by over 5%, as it does in this cell. The size of that bias wasn't calculated.", "warnings": ["This face's ending names its highest atoms, or an ionic crystal's highest cation, which needn't make up its whole outer plane."], "work_of_adhesion_J_per_m2": 1.1, "work_to_part_J_per_m2": 2.14, "work_to_part_before_sides_relax_J_per_m2": 2.22, "work_to_part_by_PET_MAD_J_per_m2": 2.15, "given_back_as_sides_relax_J_per_m2": {"film": 0.04, "ceramic": 0.04}, "contact_angle_degrees": 0, "metal_surface_energy_J_per_m2": 0.55, "ceramic_surface_energy_mean_of_both_faces_J_per_m2": 2.72, "first_layer_above_highest_ceramic_atom_angstrom": 2.72, "first_layer_to_nearest_ceramic_atom": {"Ca–Al": {"least_angstrom": 7.19, "mean_angstrom": 7.24, "film_atoms": 6, "film_atoms_near_the_least": 6, "near_means_within_angstrom": 0.35}, "Ca–V": {"least_angstrom": 2.91, "mean_angstrom": 3.01, "film_atoms": 6, "film_atoms_near_the_least": 6, "near_means_within_angstrom": 0.35}, "Ca–C": {"least_angstrom": 3.88, "mean_angstrom": 3.99, "film_atoms": 6, "film_atoms_near_the_least": 6, "near_means_within_angstrom": 0.35}}, "in_the_top_angstrom_of_a_cell_of_the_bare_face": "1 V", "area_angstrom2": 86.2, "film_principal_strains": [-0.0002, -0.0664], "angle_as_laid_between_film_shortest_in_plane_bond_and_face_shortest_repeat_degrees": 0.0, "k_mesh": [3, 3, 1], "crystals": ["V₂AlC is indexed in P63/mmc, with a = 2.880 Å, c = 13.098 Å, as DFT relaxed it. It started from the Materials Project's entry mp-1025497, which PET-MAD relaxed first."], "structure_relaxed_by_PET_MAD": {"cell_angstrom": [[-8.64, 0.0, 0.0], [2.88, -9.977, 0.0], [0.0, 0.0, 33.489]], "elements": ["Al", "Al", "Al", "Al", "Al", "Al", "Al", "Al", "Al", "Al", "Al", "Al", "V", "V", "V", "V", "V", "V", "V", "V", "V", "V", "V", "V", "C", "C", "C", "C", "C", "C", "C", "C", "C", "C", "C", "C", "V", "V", "V", "V", "V", "V", "V", "V", "V", "V", "V", "V", "Al", "Al", "Al", "Al", "Al", "Al", "Al", "Al", "Al", "Al", "Al", "Al", "V", "V", "V", "V", "V", "V", "V", "V", "V", "V", "V", "V", "C", "C", "C", "C", "C", "C", "C", "C", "C", "C", "C", "C", "V", "V", "V", "V", "V", "V", "V", "V", "V", "V", "V", "V", "Ca", "Ca", "Ca", "Ca", "Ca", "Ca", "Ca", "Ca", "Ca", "Ca", "Ca", "Ca", "Ca", "Ca", "Ca", "Ca", "Ca", "Ca", "Ca", "Ca", "Ca", "Ca", "Ca", "Ca"], "positions_angstrom": [[-4.319, -5.821, 5.5], [-5.759, -3.327, 5.5], [-7.199, -0.832, 5.5], [-1.439, -5.821, 5.5], [-2.879, -3.327, 5.5], [-4.319, -0.832, 5.5], [-2.879, -8.315, 5.5], [1.441, -5.821, 5.5], [0.001, -3.327, 5.5], [-1.439, -0.832, 5.5], [0.001, -8.315, 5.5], [-5.759, -8.315, 5.5], [-2.88, -6.651, 7.651], [-4.32, -4.157, 7.651], [-5.76, -1.663, 7.651], [-0.0, -6.651, 7.651], [-1.44, -4.157, 7.651], [-2.88, -1.663, 7.651], [-1.44, -9.145, 7.651], [-5.76, -6.651, 7.651], [-7.2, -4.157, 7.651], [-0.0, -1.663, 7.651], [1.44, -9.145, 7.651], [-4.32, -9.145, 7.651], [-4.32, -7.482, 8.779], [-5.76, -4.988, 8.779], [-7.2, -2.494, 8.779], [-1.44, -7.482, 8.779], [-2.88, -4.988, 8.779], [-4.32, -2.494, 8.779], [-5.76, -0.0, 8.779], [1.44, -7.482, 8.779], [-0.0, -4.988, 8.779], [-1.44, -2.494, 8.779], [-2.88, -0.0, 8.779], [-0.0, -0.0, 8.779], [-4.32, -5.82, 9.905], [-5.76, -3.326, 9.905], [-7.2, -0.831, 9.905], [-1.44, -5.82, 9.905], [-2.88, -3.326, 9.905], [-4.32, -0.831, 9.905], [-2.88, -8.314, 9.905], [1.44, -5.82, 9.905], [0.0, -3.326, 9.905], [-1.44, -0.831, 9.905], [0.0, -8.314, 9.905], [-5.76, -8.314, 9.905], [-2.884, -6.651, 12.079], [-4.318, -4.163, 12.078], [-5.768, -1.66, 12.071], [-0.006, -6.649, 12.072], [-1.443, -4.157, 12.077], [-2.878, -1.666, 12.078], [-1.446, -9.142, 12.072], [-5.756, -6.655, 12.077], [-7.208, -4.156, 12.071], [-0.002, -1.663, 12.078], [1.444, -9.147, 12.079], [-4.322, -9.146, 12.08], [-4.31, -5.838, 14.286], [-5.764, -3.324, 14.239], [-7.215, -0.831, 14.271], [-1.462, -5.808, 14.272], [-2.863, -3.348, 14.27], [-4.333, -0.826, 14.24], [-2.89, -8.308, 14.27], [1.447, -5.828, 14.24], [-0.025, -3.316, 14.273], [-1.42, -0.839, 14.273], [-0.003, -8.32, 14.243], [-5.748, -8.315, 14.283], [-4.326, -7.486, 15.444], [-5.749, -4.995, 15.38], [-7.211, -2.496, 15.392], [-1.437, -7.482, 15.389], [-2.889, -4.998, 15.443], [-4.33, -2.494, 15.353], [-5.759, -0.004, 15.398], [1.451, -7.495, 15.385], [-0.011, -4.985, 15.385], [-1.444, -2.492, 15.432], [-2.885, -0.004, 15.364], [-0.003, 0.006, 15.429], [-2.868, -6.682, 16.525], [-4.34, -4.12, 16.472], [-5.762, -1.687, 16.479], [0.029, -6.65, 16.424], [-1.44, -4.162, 16.537], [-2.927, -1.655, 16.435], [-1.42, -9.142, 16.481], [-5.779, -6.633, 16.519], [-7.193, -4.18, 16.421], [0.009, -1.651, 16.538], [1.398, -9.153, 16.486], [-4.308, -9.154, 16.504], [-3.987, -5.312, 19.242], [-9.248, -6.907, 19.229], [-5.897, -8.537, 19.209], [-2.592, -10.152, 19.219], [-7.871, -11.884, 19.235], [-7.316, -3.531, 19.228], [-4.728, -2.711, 22.292], [-9.999, -4.385, 22.288], [-6.642, -6.044, 22.301], [-3.278, -7.714, 22.309], [-8.564, -9.365, 22.3], [-5.211, -11.032, 22.287], [-4.012, -5.207, 25.215], [-9.292, -6.87, 25.215], [-5.932, -8.533, 25.215], [-2.572, -10.196, 25.215], [-7.852, -11.858, 25.215], [-7.372, -3.544, 25.215], [-4.732, -2.713, 27.989], [-10.012, -4.376, 27.989], [-6.652, -6.039, 27.989], [-3.292, -7.701, 27.989], [-8.572, -9.364, 27.989], [-5.212, -11.027, 27.989]]}, "structure_relaxed_by_DFT": {"cell_angstrom": [[-8.64, 0.0, 0.0], [2.88, -9.977, 0.0], [0.0, 0.0, 33.489]], "elements": ["Al", "Al", "Al", "Al", "Al", "Al", "Al", "Al", "Al", "Al", "Al", "Al", "V", "V", "V", "V", "V", "V", "V", "V", "V", "V", "V", "V", "C", "C", "C", "C", "C", "C", "C", "C", "C", "C", "C", "C", "V", "V", "V", "V", "V", "V", "V", "V", "V", "V", "V", "V", "Al", "Al", "Al", "Al", "Al", "Al", "Al", "Al", "Al", "Al", "Al", "Al", "V", "V", "V", "V", "V", "V", "V", "V", "V", "V", "V", "V", "C", "C", "C", "C", "C", "C", "C", "C", "C", "C", "C", "C", "V", "V", "V", "V", "V", "V", "V", "V", "V", "V", "V", "V", "Ca", "Ca", "Ca", "Ca", "Ca", "Ca", "Ca", "Ca", "Ca", "Ca", "Ca", "Ca", "Ca", "Ca", "Ca", "Ca", "Ca", "Ca", "Ca", "Ca", "Ca", "Ca", "Ca", "Ca"], "positions_angstrom": [[-4.319, -5.821, 5.5], [-5.759, -3.327, 5.5], [-7.199, -0.832, 5.5], [-1.439, -5.821, 5.5], [-2.879, -3.327, 5.5], [-4.319, -0.832, 5.5], [-2.879, -8.315, 5.5], [1.441, -5.821, 5.5], [0.001, -3.327, 5.5], [-1.439, -0.832, 5.5], [0.001, -8.315, 5.5], [-5.759, -8.315, 5.5], [-2.88, -6.651, 7.651], [-4.32, -4.157, 7.651], [-5.76, -1.663, 7.651], [-0.0, -6.651, 7.651], [-1.44, -4.157, 7.651], [-2.88, -1.663, 7.651], [-1.44, -9.145, 7.651], [-5.76, -6.651, 7.651], [-7.2, -4.157, 7.651], [-0.0, -1.663, 7.651], [1.44, -9.145, 7.651], [-4.32, -9.145, 7.651], [-4.32, -7.482, 8.779], [-5.76, -4.988, 8.779], [-7.2, -2.494, 8.779], [-1.44, -7.482, 8.779], [-2.88, -4.988, 8.779], [-4.32, -2.494, 8.779], [-5.76, -0.0, 8.779], [1.44, -7.482, 8.779], [-0.0, -4.988, 8.779], [-1.44, -2.494, 8.779], [-2.88, -0.0, 8.779], [-0.0, -0.0, 8.779], [-4.32, -5.82, 9.905], [-5.76, -3.326, 9.905], [-7.2, -0.831, 9.905], [-1.44, -5.82, 9.905], [-2.88, -3.326, 9.905], [-4.32, -0.831, 9.905], [-2.88, -8.314, 9.905], [1.44, -5.82, 9.905], [0.0, -3.326, 9.905], [-1.44, -0.831, 9.905], [0.0, -8.314, 9.905], [-5.76, -8.314, 9.905], [-2.88, -6.651, 12.054], [-4.315, -4.161, 12.056], [-5.765, -1.66, 12.05], [-0.005, -6.648, 12.051], [-1.439, -4.157, 12.054], [-2.874, -1.666, 12.056], [-1.444, -9.142, 12.05], [-5.752, -6.654, 12.056], [-7.206, -4.154, 12.052], [0.002, -1.663, 12.055], [1.447, -9.148, 12.055], [-4.319, -9.146, 12.055], [-4.306, -5.825, 14.222], [-5.767, -3.322, 14.196], [-7.207, -0.83, 14.216], [-1.447, -5.81, 14.214], [-2.866, -3.332, 14.218], [-4.326, -0.827, 14.198], [-2.885, -8.311, 14.212], [1.439, -5.817, 14.19], [-0.008, -3.32, 14.217], [-1.428, -0.839, 14.218], [-0.001, -8.312, 14.192], [-5.747, -8.32, 14.222], [-4.323, -7.481, 15.371], [-5.751, -4.994, 15.324], [-7.207, -2.495, 15.347], [-1.438, -7.477, 15.333], [-2.876, -4.992, 15.379], [-4.327, -2.491, 15.322], [-5.757, 0.0, 15.34], [1.453, -7.486, 15.324], [-0.009, -4.983, 15.338], [-1.434, -2.495, 15.376], [-2.883, 0.006, 15.324], [0.001, 0.004, 15.371], [-2.87, -6.669, 16.462], [-4.332, -4.133, 16.413], [-5.76, -1.671, 16.423], [0.025, -6.654, 16.385], [-1.432, -4.16, 16.492], [-2.907, -1.649, 16.396], [-1.428, -9.136, 16.418], [-5.773, -6.638, 16.454], [-7.188, -4.179, 16.391], [0.009, -1.655, 16.477], [1.415, -9.142, 16.428], [-4.307, -9.145, 16.452], [-4.03, -5.262, 19.208], [-9.262, -6.839, 19.216], [-5.944, -8.552, 19.205], [-2.542, -10.159, 19.205], [-7.856, -11.902, 19.215], [-7.346, -3.502, 19.219], [-4.726, -2.719, 22.262], [-10.006, -4.378, 22.261], [-6.647, -6.039, 22.269], [-3.285, -7.699, 22.258], [-8.567, -9.366, 22.261], [-5.207, -11.035, 22.256], [-4.008, -5.211, 25.188], [-9.288, -6.874, 25.188], [-5.928, -8.536, 25.188], [-2.568, -10.199, 25.188], [-7.848, -11.862, 25.188], [-7.368, -3.548, 25.188], [-4.728, -2.717, 27.962], [-10.008, -4.38, 27.962], [-6.648, -6.042, 27.962], [-3.288, -7.705, 27.962], [-8.568, -9.368, 27.962], [-5.208, -11.031, 27.962]]}, "work_of_adhesion_is_capped": "The calculated work to part is larger than the metal's own work of cohesion, so the work of adhesion is the latter. The work to part is the interface's, and a margin of under about 0.1 J/m² doesn't settle which would break first.", "run_times": ["search of a film's placings with PET-MAD (120 atoms): 41 s on 16 vCPUs (AMD EPYC).", "r²SCAN+rVV10 relaxation of a slab, 5 runs (24 to 120 atoms): 43 to 281 s each on 16 vCPUs (AMD EPYC, Intel Xeon)."]}